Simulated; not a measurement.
{"material": "amorphous SiO₂/largely crystalline HfO₂ with an oxide layer of 50% P and 50% Y", "family": "dipole layers between amorphous silica and largely crystalline hafnia", "design": {"dopant": "P", "codopant": "Y", "share": 50}, "added_cations_1e14_per_cm2": {"P": 3.63, "Y": 3.63}, "method": "Learned potentials made this structure. NEP89 quenched the two films, and PET-MAD relaxed them, and then, with every mass set to 25 u, melted the middle of the stack at 5000 K, held it at 3200 K for 4.5 ps, cooled it to 1400 K in 9 ps and then to 100 K, and relaxed it. r²SCAN at 500 eV (PAW, Γ point, dipole correction) then relaxed it for up to 12 steps, towards 0.12 eV/Å. Atoms tagged 0 stayed where the potentials put them, and those tagged 2 moved as one body. A threshold shift is the vacuum step of a blank, which is the same stack with a layer of HfO₂, less this stack's. In trials with P alone, no chain of bonds joined the silica to the hafnia in 3 of 16 cells. The shift of such a cell is that of two separate faces with the oxide between them, and not of a bonded gate stack.", "check_against_measurements": "This method missed its check: for six elements, differences between mean shifts were 0.32 V off, where 0.25 was allowed and predicting no change gives 0.44. That supports a large change's direction, and not its size. The other quantities are unchecked. No measured shift was compared for P. Measured with Y alone, in other stacks: −0.14 V for 0.1 nm of its oxide, and −0.22 V for 0.7 nm (Zheng et al., IEEE Transactions on Electron Devices, 2022).", "limits": "There is no silicon channel, gate metal or fixed charge, and the layer was put at the interface by hand. The potentials have no explicit long-range electrostatics. PET-MAD's energies favour large dipoles more than r²SCAN's do, so it probably exaggerates differences between layers. The slab's free faces can set its gap.", "note": "This is one small glass. Its step scatters by about 0.8 V from glass to glass, so only the mean of many is a prediction. A state's shares are as the DFT code divides it among the atoms, and another division would give other shares.", "caution": "Some of these results are doubtful; see the notes after them.", "zero_of_the_shifts": "The blank only adds HfO₂ to HfO₂, which should shift nothing, yet its vacuum step lies 0.26 ± 0.05 V from that of the stack with no layer, for an unknown cause. So the zero of these shifts is unsure by about that much, and those from the blank were mostly more negative than the measured ones.", "threshold_shift_of_all_cells_V": {"mean": -0.352, "standard_error": 0.103, "cells": 126, "mean_from_the_stack_with_no_layer": -0.091}, "r2SCAN": {"vacuum_step_hafnia_less_silica_eV": -2.083, "slab_gap_eV": 3.762, "highest_filled_state_shares": {"O": 0.94, "Si": 0.01, "Hf": 0.0, "P": 0.05, "Y": 0.0}, "lowest_empty_state_shares": {"O": 0.4, "Si": 0.0, "Hf": 0.6, "P": 0.0, "Y": 0.0}, "threshold_shift_V": 0.59, "largest_force_left_eV_per_angstrom": 0.667, "dopants": {"P": {"effective_coordination_number": 3.88, "oxygen_bond_angstrom": 1.534, "share_of_its_oxygens_on_Si": 0.27, "share_of_its_oxygens_on_Hf": 0.4}, "Y": {"effective_coordination_number": 4.45, "oxygen_bond_angstrom": 2.191, "share_of_its_oxygens_on_Si": 0.27, "share_of_its_oxygens_on_Hf": 0.47}}, "Si_O_Si_bridges": 44, "oxygens_on_one_Si": 8, "O_O_bonds": 0}, "HSE06_on_that_structure": {"vacuum_step_hafnia_less_silica_eV": -2.203, "slab_gap_eV": 4.884}, "structure_from_the_learned_potentials": {"cell_angstrom": [10.5, 10.5, 30.0], "elements": "O Si Si O O Si Si O O Si O O Si O O O O O Si O O O O O O O O O Si O O Si O O O Si Si O O O Si O O O Si O O Si O O Si Si Si O Si O O O O Si O O Si Si Si O Si Si O O O O Hf Hf O Hf Hf O O O Hf Hf O O O O O O O O O O Hf O O O Hf Hf Hf O O O O O O Hf O Hf O O O O O O O O O Hf Hf Hf O O O Hf O O O Hf O O Hf Hf Hf O O Hf O O Hf O O Hf O Hf O P O P O O O Y O Y O P Y O O O O O O O O Y O P", "tags": "100010111110100100110000101010101110111100001000010111000110101000100110121112112212122212122221121221112221121211222221211111121211212222111122111111111111111111111111", "positions_angstrom": [[10.093, 0.017, 10.022], [2.773, 7.508, 6.166], [5.548, 6.995, 6.97], [3.584, 1.217, 7.911], [2.34, 2.597, 9.716], [3.217, 6.475, 8.676], [10.316, 5.252, 10.714], [2.278, 2.926, 12.325], [3.342, 0.344, 10.443], [4.224, 10.042, 11.539], [8.158, 2.279, 9.68], [2.497, 7.604, 7.766], [1.168, 2.054, 13.135], [8.548, 8.969, 6.008], [0.393, 4.509, 6.745], [10.101, 9.036, 12.422], [6.854, 7.806, 7.482], [10.115, 5.268, 9.108], [3.559, 1.558, 9.456], [3.831, 8.56, 11.068], [9.142, 8.653, 8.578], [6.147, 5.694, 6.208], [2.276, 0.732, 5.779], [8.913, 0.657, 7.545], [1.31, 4.74, 10.948], [10.33, 0.14, 5.401], [0.341, 1.03, 12.197], [8.212, 4.478, 7.452], [9.864, 10.393, 11.623], [4.796, 1.503, 5.629], [9.261, 4.147, 11.185], [2.027, 4.667, 6.698], [2.779, 6.599, 10.177], [10.351, 2.788, 13.887], [5.023, 2.154, 9.836], [0.05, 9.358, 8.999], [5.317, 3.737, 9.71], [3.784, 10.34, 13.009], [5.822, 10.372, 11.459], [1.793, 7.687, 12.395], [6.69, 4.342, 6.909], [7.545, 0.778, 5.285], [4.416, 7.71, 6.014], [2.776, 3.269, 6.289], [8.698, 2.819, 13.93], [5.593, 3.934, 8.051], [2.401, 5.958, 5.73], [9.656, 5.201, 7.56], [9.346, 6.672, 6.949], [7.889, 2.66, 12.522], [8.824, 0.057, 6.013], [2.512, 3.703, 10.889], [0.204, 7.57, 12.79], [1.147, 8.57, 9.958], [1.202, 10.078, 6.106], [2.55, 5.073, 8.187], [4.798, 6.534, 8.33], [10.082, 6.529, 11.669], [4.008, 4.346, 10.533], [6.364, 1.635, 6.042], [6.627, 4.106, 10.591], [6.475, 1.238, 7.624], [7.954, 3.26, 10.992], [3.366, 1.736, 6.396], [7.773, 1.135, 8.607], [0.888, 9.844, 7.697], [2.34, 7.951, 10.905], [8.456, 7.984, 7.274], [6.737, 3.186, 5.797], [8.274, 3.994, 14.892], [7.287, 10.348, 9.496], [1.851, 8.677, 5.513], [4.586, 3.543, 20.545], [4.522, 2.199, 24.289], [8.266, 1.546, 19.635], [7.883, 3.39, 20.503], [1.066, 8.378, 20.531], [2.77, 1.05, 24.713], [8.336, 4.299, 18.731], [7.77, 9.583, 19.045], [2.768, 10.116, 23.186], [6.274, 10.115, 23.184], [0.519, 1.643, 19.687], [4.521, 3.452, 22.708], [1.57, 9.602, 15.879], [6.273, 8.742, 24.654], [9.772, 8.741, 24.666], [8.032, 8.704, 22.703], [4.442, 10.189, 19.318], [2.769, 6.303, 24.715], [2.415, 1.359, 17.55], [4.521, 0.727, 22.899], [9.769, 4.861, 23.19], [8.021, 5.98, 22.895], [6.272, 1.05, 24.712], [2.665, 9.804, 21.123], [7.863, 8.238, 20.675], [4.521, 7.449, 24.286], [2.772, 5.804, 19.105], [1.013, 8.703, 22.703], [8.024, 3.454, 22.706], [9.744, 9.74, 20.934], [6.064, 7.431, 20.763], [1.136, 9.73, 19.054], [1.02, 0.73, 22.897], [2.768, 4.862, 23.193], [4.52, 5.977, 22.9], [1.136, 3.32, 20.57], [7.986, 6.968, 19.104], [6.273, 3.491, 24.661], [2.959, 2.231, 20.508], [8.023, 0.73, 22.894], [5.789, 8.564, 17.798], [1.088, 4.539, 18.98], [1.02, 3.452, 22.71], [2.767, 8.742, 24.654], [6.271, 6.302, 24.713], [8.023, 2.197, 24.288], [6.271, 4.863, 23.19], [7.877, 8.11, 17.452], [4.522, 8.702, 22.703], [4.284, 4.576, 18.93], [2.93, 7.365, 20.384], [6.341, 0.621, 19.435], [6.325, 9.923, 21.094], [9.758, 4.346, 20.94], [6.329, 4.597, 21.059], [8.023, 7.449, 24.286], [1.01, 7.002, 18.605], [9.767, 3.489, 24.664], [9.698, 0.115, 19.107], [2.606, 0.645, 19.33], [1.018, 7.45, 24.287], [2.75, 4.723, 21.033], [9.768, 6.298, 24.715], [9.771, 10.111, 23.188], [9.771, 1.046, 24.715], [1.019, 5.978, 22.899], [4.536, 8.635, 20.653], [5.774, 3.51, 16.44], [6.296, 6.662, 16.509], [9.774, 5.85, 19.106], [2.771, 3.492, 24.665], [1.02, 2.196, 24.292], [4.495, 8.242, 15.635], [5.039, 7.57, 16.875], [9.676, 9.012, 17.615], [8.071, 0.675, 16.108], [8.223, 1.37, 14.748], [6.095, 2.152, 20.666], [6.942, 1.327, 17.03], [0.917, 1.094, 16.18], [8.239, 0.139, 11.78], [7.548, 4.825, 16.676], [0.056, 7.257, 14.345], [5.468, 2.107, 16.838], [3.522, 10.145, 15.004], [9.191, 6.423, 17.032], [1.951, 1.397, 14.37], [9.308, 1.007, 16.971], [7.33, 8.342, 11.058], [4.739, 1.264, 15.852], [9.878, 7.168, 20.696], [3.882, 6.869, 17.617], [5.081, 1.977, 18.314], [0.545, 7.801, 16.408], [7.739, 9.723, 15.944], [7.179, 9.785, 10.952]]}, "structure_after_r2SCAN": {"cell_angstrom": [10.5, 10.5, 30.0], "elements": "O Si Si O O Si Si O O Si O O Si O O O O O Si O O O O O O O O O Si O O Si O O O Si Si O O O Si O O O Si O O Si O O Si Si Si O Si O O O O Si O O Si Si Si O Si Si O O O O Hf Hf O Hf Hf O O O Hf Hf O O O O O O O O O O Hf O O O Hf Hf Hf O O O O O O Hf O Hf O O O O O O O O O Hf Hf Hf O O O Hf O O O Hf O O Hf Hf Hf O O Hf O O Hf O O Hf O Hf O P O P O O O Y O Y O P Y O O O O O O O O Y O P", "tags": "100010111110100100110000101010101110111100001000010111000110101000100110121112112212122212122221121221112221121211222221211111121211212222111122111111111111111111111111", "positions_angstrom": [[10.082, 0.043, 9.999], [2.773, 7.508, 6.166], [5.548, 6.995, 6.97], [3.584, 1.217, 7.911], [2.343, 2.597, 9.746], [3.217, 6.475, 8.676], [10.282, 5.266, 10.7], [2.18, 3.027, 12.314], [3.384, 0.275, 10.34], [4.149, 10.102, 11.593], [8.144, 2.307, 9.643], [2.497, 7.604, 7.766], [0.995, 2.239, 13.086], [8.548, 8.969, 6.008], [0.393, 4.509, 6.745], [10.118, 9.108, 12.369], [6.854, 7.806, 7.482], [10.115, 5.268, 9.108], [3.566, 1.566, 9.452], [3.699, 8.591, 11.341], [9.142, 8.653, 8.578], [6.147, 5.694, 6.208], [2.276, 0.732, 5.779], [8.913, 0.657, 7.545], [1.31, 4.839, 10.914], [10.33, 0.14, 5.401], [0.198, 1.168, 12.179], [8.212, 4.478, 7.452], [9.809, 10.463, 11.594], [4.796, 1.503, 5.629], [9.292, 4.093, 11.167], [2.027, 4.667, 6.698], [2.851, 6.664, 10.185], [10.193, 3.057, 13.763], [5.01, 2.192, 9.866], [0.05, 9.358, 8.999], [5.299, 3.774, 9.693], [3.629, 10.61, 12.975], [5.769, 10.328, 11.518], [1.646, 7.547, 12.414], [6.69, 4.342, 6.909], [7.545, 0.778, 5.285], [4.416, 7.71, 6.014], [2.776, 3.269, 6.289], [8.548, 2.948, 13.81], [5.593, 3.934, 8.051], [2.401, 5.958, 5.73], [9.656, 5.201, 7.56], [9.346, 6.672, 6.949], [7.734, 2.717, 12.427], [8.824, 0.057, 6.013], [2.486, 3.76, 10.869], [0.037, 7.574, 12.733], [1.123, 8.562, 9.984], [1.202, 10.078, 6.106], [2.55, 5.073, 8.187], [4.798, 6.534, 8.33], [9.921, 6.555, 11.596], [3.991, 4.381, 10.518], [6.364, 1.635, 6.042], [6.632, 4.201, 10.511], [6.475, 1.238, 7.624], [7.923, 3.311, 10.917], [3.366, 1.736, 6.396], [7.773, 1.135, 8.607], [0.888, 9.844, 7.697], [2.278, 7.93, 10.976], [8.456, 7.984, 7.274], [6.737, 3.186, 5.797], [7.974, 4.055, 14.78], [7.233, 10.381, 9.52], [1.851, 8.677, 5.513], [3.846, 3.665, 20.436], [3.783, 2.266, 24.15], [7.553, 1.663, 19.512], [7.152, 3.516, 20.325], [0.343, 8.456, 20.375], [2.032, 1.118, 24.574], [7.607, 4.436, 18.555], [7.062, 9.715, 18.897], [2.03, 10.184, 23.046], [5.535, 10.182, 23.045], [-0.151, 1.739, 19.506], [3.782, 3.519, 22.568], [0.955, 9.792, 15.724], [5.534, 8.809, 24.515], [9.033, 8.808, 24.526], [7.293, 8.771, 22.563], [3.742, 10.33, 19.232], [2.03, 6.37, 24.575], [1.94, 1.404, 17.422], [3.782, 0.794, 22.759], [9.03, 4.928, 23.051], [7.282, 6.047, 22.755], [5.533, 1.117, 24.573], [1.93, 9.876, 20.983], [7.149, 8.348, 20.521], [3.782, 7.517, 24.147], [2.053, 5.883, 18.94], [0.274, 8.771, 22.563], [7.285, 3.521, 22.566], [9.031, 9.828, 20.798], [5.353, 7.525, 20.612], [0.424, 9.81, 18.901], [0.281, 0.798, 22.758], [2.029, 4.93, 23.053], [3.781, 6.044, 22.76], [0.401, 3.427, 20.414], [7.272, 7.126, 18.922], [5.534, 3.559, 24.521], [2.237, 2.34, 20.363], [7.284, 0.798, 22.754], [5.076, 8.662, 17.66], [0.354, 4.637, 18.817], [0.281, 3.52, 22.571], [2.028, 8.81, 24.514], [5.532, 6.369, 24.573], [7.284, 2.264, 24.148], [5.532, 4.931, 23.05], [7.178, 8.261, 17.279], [3.783, 8.769, 22.563], [3.487, 4.563, 18.758], [2.228, 7.451, 20.222], [5.639, 0.714, 19.346], [5.611, 9.994, 20.979], [9.02, 4.408, 20.803], [5.595, 4.708, 20.913], [7.284, 7.517, 24.146], [0.309, 7.117, 18.47], [9.028, 3.557, 24.524], [8.998, 0.221, 18.95], [1.88, 0.729, 19.219], [0.279, 7.518, 24.147], [2.001, 4.833, 20.89], [9.029, 6.365, 24.575], [9.032, 10.179, 23.048], [9.032, 1.114, 24.576], [0.28, 6.045, 22.759], [3.826, 8.719, 20.508], [4.984, 3.787, 16.166], [5.63, 6.77, 16.359], [9.038, 5.988, 18.893], [2.032, 3.559, 24.526], [0.281, 2.264, 24.153], [3.789, 8.313, 15.51], [4.358, 7.643, 16.736], [8.972, 9.116, 17.467], [7.713, 0.961, 15.923], [8.321, 1.42, 14.586], [5.331, 2.268, 20.511], [6.696, 2.058, 16.374], [0.415, 1.303, 16.054], [8.187, 0.168, 11.775], [6.939, 4.892, 16.415], [-0.272, 7.262, 14.269], [5.06, 2.312, 16.461], [3.019, 10.318, 14.897], [8.493, 6.555, 16.867], [1.678, 1.586, 14.376], [8.833, 1.169, 16.976], [7.326, 8.358, 11.057], [4.444, 1.339, 15.535], [9.151, 7.251, 20.529], [3.21, 6.935, 17.491], [4.821, 1.981, 17.937], [-0.031, 7.989, 16.287], [7.088, 10.101, 15.889], [7.129, 9.798, 10.966]]}, "notes_on_the_results": {"known_limit": "The melt's height was fixed by an assumed volume for each oxide, mostly near its crystal's, so the added thickness largely repeats that input, and says little about which volumes suit a glass. Also, the blank's own HfO₂ opens about two Si–O–Si bridges a cell, and leaves about four more oxygens on one Si, so a gain in bridges against the blank needn't mean that a layer makes any. "}, "run_times": ["melt and quench of 2 cells with the learned potential PET-MAD, 64 runs (168 atoms): 2,067 to 4,628 s each on 4 vCPUs (AMD EPYC, Intel Xeon).", "r²SCAN relaxation, 128 runs (168 atoms): 126 to 1,154 s each on 16 vCPUs (AMD EPYC, Intel Xeon).", "HSE06 single point, 4 runs (168 atoms): 426 to 1,003 s each on 16 vCPUs (AMD EPYC, Intel Xeon)."]}